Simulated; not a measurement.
{"formula": "Cu2Si2AsP3", "space_group": "C2", "property": "optical response and colour of a metal", "method": {"name": "r²SCAN", "program": "dft", "known_error": "In our tests on 21 metals, its reflectance near 633 nm missed the measured one by 4 percentage points in the median, but by 19 to 28 in copper, TiN and AuAl₂, and in an earlier test by 38 in VN."}, "notes": ["The spectrum is that of independent particles, without local fields or spin–orbit coupling. The free electrons' damping isn't calculated, but taken as 0.1 eV. The transitions between bands are smeared by 0.1 eV, and their lifetimes, which would smooth peaks and dips, are left out.", "A reflectance is a flat surface's at normal incidence, and the colour is that of its mirror reflection in daylight. They and ε are means over polarisations. The film is free-standing and has that mean ε, and the sunlight is AM1.5G. The sphere is far smaller than the wavelength, and a value for a range is a mean over photon energy. The dip is the lowest clear local minimum from 390 to 750 nm, and its place is only rough.", "r²SCAN puts the filled d bands of Cu too high, so any transitions from them begin too low, in a true metal by some tenths of an eV.", "The lowest plasmon is taken as the first energy at which ε₁ rises through zero with an ε₂ under 2, or under 5 if that zero is sharp. The strongest peak of energy loss can lie far higher. Over 8 eV ε₁ often grazes zero, so the plasmon can be many eV wide, and another zero could have counted. Its energy hasn't been tested against measurement."], "values": {"unscreened_plasma_energy_of_free_electrons_eV": 3.64, "polarisation_of_plasmon_and_onset": "none, as they are those of the mean ε", "lowest_plasmon_eV": 18.04, "interband_onset_eV": null, "reflectance_percent": {"450 nm": 29, "550 nm": 14, "633 nm": 25, "650 nm": 31}, "permittivity_at_633_nm": {"ε1": 0.16, "ε2": 3.3}, "dip_in_reflectance": {"wavelength_nm": 570, "reflectance_percent": 13}, "interband_ε2": {"0.5 eV": 47, "0.75 eV": 20, "1 eV": 10, "1.25 eV": 8.8, "1.5 eV": 8.6, "2 eV": 2.7, "3 eV": 6.2, "5 eV": 9.7}, "colour_CIELAB": {"L*": 49, "a*": 14, "b*": -19, "C*": 24}, "sunlight_absorbed_by_an_opaque_piece_percent": 55, "daylight_through_a_10_nm_film_percent": 77, "width_of_hyperbolic_range_eV": 0.0, "absorption_of_a_small_sphere_in_water_um2_per_um3": {"400 to 700 nm": 12, "700 to 1350 nm": 15}, "mean_interband_ε2_from_800_to_2500_nm": 15}, "structure": {"cell": {"a": 11.664, "b": 5.186, "c": 5.449, "beta": 117.41}, "sites": [["Cu", "4c", 0.1345, 0, 0.8729], ["Si", "4c", 0.1252, 0.4818, 0.3816], ["As", "2a", 0, 0.7518, 0], ["P", "2b", 0, 0.2301, 0.5], ["P", "4c", 0.2494, 0.2357, 0.2558]], "relaxed_in": "r²SCAN", "starting_structure": "a calculated one from the Open Quantum Materials Database"}, "ground_state": {"method": "r²SCAN", "program": "dft", "energy_above_hull_meV_per_atom": 67, "magnetic_order": "none"}, "notes_on_the_results": {"notes": ["The mean ε₁ first rises through zero at 1.95 eV, but with an ε₂ of 3.4 that is too damped to count as a plasmon. With such a loss a zero counts only if its width is under a fifth of its energy, and this one's width is 0.48 eV. The lowest zero that is sharp, or has little loss, is the plasmon at 18.04 eV.", "Up to 8 eV, the mean ε₂ of the transitions between bands has a local peak of 16 at 3.9 eV. It is already over 1 at 0.3 eV, the lowest energy that is looked at, so no onset is given. A clear window, in which it stays under 1 just above the plasmon, is looked for only where the plasmon lies under 5 eV.", "At 633 nm, by axis, ε is −1.9 + 4.1i along b, 0.49 + 2.2i at 46° from a and 1.9 + 3.6i at 19° from c. Depending on the polarisation, the reflectance runs from 16 to 41%, a contrast of 26 points by the unrounded values.", "Between 0.5 and 5 eV, a small sphere of it in water absorbs with its most prominent peak at 1.84 eV, where its cross-section for each volume is 33 μm² per μm³ and ε is −1.4 + 3.1i for the polarisation that absorbs most. By 5 eV that cross-section has risen further, to 50. The sphere's plasmon needs ε₁ near −3.5 and a small ε₂.", "From 4.49 eV to 5.18 eV, ε₁ is negative for one polarisation and positive for another, and that is the widest of several such stretches. But to count as hyperbolic it has to be larger in size than ε₂ in both, and no such range is 0.05 eV wide. Within that stretch it comes nearest at 4.68 eV, where ε is −1.2 + 13i at 11° from c and 1.1 + 11i at 17° from a."]}, "run_times": {"this_property": ["r²SCAN single point with independent-particle optics (8 atoms, 432 k-points, 83 bands, k·p interpolation between the k-points): 1.8 min on 4 vCPUs (AMD EPYC)."]}}